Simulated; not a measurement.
{"formula": "CaY2O4", "space_group": "Fd-3m", "property": "band gap's change with temperature", "method": {"name": "the non-adiabatic theory of Allen, Heine and Cardona, with r²SCAN's electrons and harmonic phonons from displaced atoms in a supercell, and a learned potential's thermal expansion", "program": "VASP 6.6.1, with our DFT code for the Born charges, the electronic permittivity and the expansion's effect on the gap; UPET 0.3.1 for the learned potentials; phonopy 4.13.0 to test the phonons; and our own scripts for the force constants, the longest polar waves, Fröhlich's estimate and the expansion", "known_error": "In our tests on tetrahedral group IV, III–V and II–VI semiconductors, 12 slopes near 300 K were typically 12% off measurement, mostly too gentle, and 15 zero-point shifts 40% off (most against the values in Miglio et al., arXiv:2011.12765), mostly too large in size, but other crystals may err far more: in LiH the method missed nearly all of the gap's measured fall from 0 to 300 K."}, "notes": ["Each shift, and each change of the cell, is from the static crystal, whose atoms are at rest. A band edge's shift is positive upward in energy. The edges' wave vectors are the ground state's, and a real or warm crystal may order its valleys otherwise. Excitons, spin–orbit coupling and the phonons' anharmonicity are left out.", "The thermal expansion is by the quasi-harmonic approximation to first order, in the learned potential PET-OMAD, on a structure that the potential relaxed and DFT didn't. Its strains are put on the cell that is given, and DFT gives their effect on the gap.", "Such potentials' expansions are typically 10 to 20% off measurement, and sometimes far more.", "The phonons were calculated in one supercell, of 56 atoms and with one wave vector for its electrons, and interpolated to a mesh of 12×12×12, with a correction for longer polar waves.", "A broadening of the levels by 20 meV leaves the polar phonons' part of the slope unsure by about 20%, and usually too steep.", "Fröhlich's binding, αħω, is what the field of the polar phonons alone would give a carrier at its band edge, and is only for comparison. Its mass is the square of the mean of √m over directions and over the edge's bands, a polar phonon's energy from the edge.", "The gap at 300 K is the ground state's gap plus the shift, so it has that gap's error.", "The remaining notes are on the crystal's structure and ground state.", "The gap in r²SCAN is typically 20 to 30% too narrow, by our tests."], "values": {"slope_at_300_K_meV_per_K": -0.6, "zero_point_shift_meV": -455, "shift_at_300_K_meV": -525, "change_from_0_to_300_K_meV": -70, "band_gap_at_300_K_in_r²SCAN_eV": 4.28, "by_vibrations_at_a_fixed_lattice": {"slope_at_300_K_meV_per_K": -0.49, "zero_point_shift_meV": -452, "shift_at_300_K_meV": -520}, "by_thermal_expansion": {"slope_at_300_K_meV_per_K": -0.11, "zero_point_shift_meV": -3, "shift_at_300_K_meV": -5}, "valence_edge_at_a_fixed_lattice": {"at": "X", "slope_at_300_K_meV_per_K": 0.36, "zero_point_shift_meV": 276, "shift_at_300_K_meV": 331}, "conduction_edge_at_a_fixed_lattice": {"at": "Γ", "slope_at_300_K_meV_per_K": -0.13, "zero_point_shift_meV": -175, "shift_at_300_K_meV": -189}, "frohlich_coupling": {"hole": 4.3, "electron": 2.5}, "frohlich_binding_meV": {"hole": 303, "electron": 176}, "frohlich_mass_m_e": {"hole": 2.2, "electron": 0.74}, "mean_electronic_permittivity": 3.5, "mean_static_permittivity": 12.8, "mean_polar_phonon_meV": 70, "mean_phonon_meV": 38, "rms_displacement_along_one_axis_pm": {"O": {"0 K": 5.5, "300 K": 7.8}, "Ca": {"0 K": 4.7, "300 K": 7.9}, "Y": {"0 K": 3.5, "300 K": 6.9}}, "volume_change_in_a_learned_potential_percent": {"0 K": 0.69, "300 K": 1.07}}, "structure": {"origin_choice": 2, "cell": {"a": 9.6}, "sites": [["Ca", "8a", 0.125, 0.125, 0.125], ["Y", "16d", 0.5, 0.5, 0.5], ["O", "32e", 0.263, 0.263, 0.263]], "relaxed_in": "r²SCAN", "starting_structure": "a calculated one from the Materials Project"}, "ground_state": {"method": "r²SCAN", "program": "our DFT code", "energy_above_hull_meV_per_atom": 57, "band_gap_eV": 4.8, "magnetic_order": "none"}, "notes_on_the_results": {"notes": ["A second learned potential, PET-MAD, gives its own expansion, likewise of a structure that it relaxed, which moves the gap by −3 meV at 0 K and −5 meV at 300 K, with a slope of −0.067 meV/K.", "Halving that mesh moves the shifts at 0 and 300 K by 17 and 22 meV, and the slope by 0.06 meV/K.", "In VASP's runs for the vibrations, the gap between the wave vectors of the ground state's edges is 4.82 eV before any shift."]}, "run_times": {"this_property": ["Our DFT code, r²SCAN single point, 8 runs (14 atoms): from 7 s (4×4×4 k-mesh) to 16 s (6×6×6 k-mesh) on 4 vCPUs, summing to 90 s.", "Our DFT code, r²SCAN DFPT permittivity and Born charges with their ground state (14 atoms, 4×4×4 k-mesh, further k-points of its own for the field's response): 5 s on 16 vCPUs (AMD EPYC).", "The learned potential PET-OMAD, relaxation, and quasi-harmonic phonons in supercells (14-atom unit cell): 69 s on 4 vCPUs (AMD EPYC).", "Our DFT code, r²SCAN single point with band energies, 7 runs (14 atoms, 4×4×4 k-mesh, bands at 22 k-points): 9 to 14 s each on 4 vCPUs, summing to 78 s.", "The learned potential PET-MAD, relaxation, and quasi-harmonic phonons in supercells (14-atom unit cell): 57 s on 4 vCPUs (Intel Xeon).", "Our DFT code, r²SCAN single point with band energies, 3 runs (14 atoms, 4×4×4 k-mesh): from 7 s to 8 s (both of those: bands at 5 k-points) on 4 vCPUs (AMD EPYC), summing to 23 s."]}}